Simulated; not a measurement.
{"formula": "ZnGa2Po4", "space_group": "P-42m", "property": "refractive index and optical absorption", "method": {"name": "r²SCAN+rVV10 by independent particles, moved to HSE06's gap, without excitons, local fields, phonons or spin–orbit coupling", "program": "dft", "known_error": "In our test on PbTe, whose gap spin–orbit coupling nearly closes, this method falsely made it a solar cell of 28% efficiency."}, "notes": ["If p, d or f levels of Po form a band edge, spin–orbit coupling mixes them, which can shrink the spread between polarisations.", "The onsets share the error of HSE06's gap. We have no test against measurement on compounds of Po or At, and in our tests on 56 of Tl, Pb or Bi, HSE06 without spin–orbit coupling missed the measured gap by 0.5 eV on average, and was usually too wide.", "The remaining notes are on the crystal's structure and ground state.", "Nearly all the compounds of Po from which the hull is built are copies of like elements' compounds, so a missing competing phase is likelier than usual.", "Without spin–orbit coupling, the gap in r²SCAN+rVV10 of a compound of Pb, Bi or Po can be far wider than the real one, as it is in PbTe and Bi₂Te₃.", "With spin–orbit coupling a gap in r²SCAN+rVV10 is usually too narrow, so it needn't be nearer the real one than the gap without."], "caution": "Some of these results are doubtful; see the notes after them.", "values": {"refractive_index_at_long_wavelengths": 3.62, "electronic_permittivity": 13.1, "refractive_index_at_589_nm": 4.04, "refractive_index_at_589_nm_by_polarisation": {"across c": 3.88, "along c": 4.33}, "birefringence_at_long_wavelengths": 0.005, "birefringence_at_589_nm": 0.454, "abbe_number": null, "onset_of_direct_absorption_at_1_per_μm_eV": 0.61, "onset_above_band_gap_eV": 0.11, "onset_of_direct_absorption_at_10_per_μm_eV": 1.67, "direct_absorption_at_589_nm_per_μm": 29, "efficiency_of_an_ideal_solar_cell_0.5_μm_thick_by_direct_absorption_percent": 13.9}, "structure": {"cell": {"a": 6.103, "c": 6.156}, "sites": [["Zn", "1a", 0, 0, 0], ["Ga", "2f", 0.5, 0, 0.5], ["Po", "4n", 0.2715, 0.2715, 0.2269]], "relaxed_in": "r²SCAN+rVV10", "starting_structure": "a guess, made by putting other elements into another crystal's structure, with its cell estimated from like compounds, by learned potentials and a fit to DFT's volumes"}, "ground_state": {"method": "r²SCAN+rVV10", "program": "dft", "energy_above_hull_meV_per_atom": 7, "magnetic_order": "none"}, "notes_on_the_results": {"notes": ["Spin–orbit coupling takes much of HSE06's gap, so this spectrum, which lacks it, may be far from the real one.", "Every transition is moved up by 0.25 eV, which makes the least direct gap 0.51 eV, as in HSE06. That is also its band gap, to within 0.02 eV.", "The transition across r²SCAN+rVV10's least direct gap, at Γ, is allowed: its Kane energy 2|p|²/m is 5.16 eV, as a mean over polarisations (7.7 across c and 0.00 along c). That is summed over the 2 transitions within about 0.03 eV of the lowest.", "Some polarisation reaches 1 per μm at 0.55 eV, and at 0.72 eV all of them do, a spread of 0.16 eV. By axis, it is first reached at 0.55 eV across c and 0.72 eV along c.", "Up to 8 eV, the mean ε₂, smoothed by 0.1 eV, has peaks of 15 at 3.6 eV and 14 at 4.6 eV.", "Light of 589 nm lies above the direct gap, so the index there is the real part of a complex one, which we haven't tested and which can change fast with the wavelength. The mean index doesn't rise from 656 nm to 486, where it is 4.21 and 3.67, so it has no Abbe number.", "Sunlight (AM1.5G) offers 66.6 mA/cm² above the band gap of 0.50 eV, of which a film 500 nm thick on a mirror, with no reflection at its front, absorbs 61.8. With only the radiative loss of a perfect absorber with that gap, a film's efficiency would be 13.9%.", "Spin–orbit coupling, which is left out, leaves little or no band gap, and may move the onsets too. A solar cell's efficiency could be far from this one.", "The remaining notes are on the crystal's structure and ground state.", "The crystal lies 7 meV per atom above another structure of this formula, one built by analogy with a form of ZnGa₂Te₄, in space group I-4."]}, "run_times": {"this_property": ["HSE06 single point with band energies, 2 runs (7 atoms, 5×5×5 k-mesh): 57 s (bands at 3 k-points) and 75 s (bands at 5 k-points) on 16 vCPUs (Intel Xeon).", "r²SCAN+rVV10 single point with independent-particle optics, 2 runs (7 atoms, 128 k-points): 26 s (1 k-point for the optics, 10 empty bands) and 2.7 min (41 empty bands, k·p interpolation between the k-points) on 4 vCPUs (Intel Xeon).", "Together these used 48 vCPU-minutes."]}}